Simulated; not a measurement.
{"fragment": "Cl", "formula": "Cl", "covered_by": "Si*, 9 in the cell, or 7.3 a nm²", "face": "tetragonal MoSi₂(112)", "about": "Part of a network of reactions for the thermal atomic layer deposition of MoSi2 on itself. The slab was cut from the crystal at rev-vdW-DF2's lattice (a = 3.215, c = 7.867 Å), and is 8.3 Å thick, with its lowest 57% of atoms held and Si outermost. In rev-vdW-DF2 it had the lowest surface energy of 19 endings of 9 low-index faces that aren't polar, each in its smallest cell, at chemical potentials midway between those of the film's equilibria with its two neighbouring solids. In rev-vdW-DF2's tests of this slab with Cl, CO and an adatom, a finer k-mesh than the energies' moved an energy of adsorption by up to 0.02 eV (1.8%), a wider cell (where the site was the same) by 0.03 eV (2.3%), and more held layers by 0.09 eV (7.4%), where the percentages are of those energies' mean size. Its outer atoms shift off their symmetric places, in patterns that lie within 0.02 eV a cell of one another. The film is taken to be this form of the crystal, though it may grow in another, or be amorphous.", "method": "Plane-wave PAW DFT in our DFT code. rev-vdW-DF2 made the structures and vibrations, from starts that learned potentials proposed, and r²SCAN+rVV10, optB88-vdW and RPBE are single points on those structures. optB88-vdW is close kin to rev-vdW-DF2, so their agreement shows little. RPBE has no dispersion, so it binds large fragments too weakly, to the slab and to each other. A star marks what is adsorbed. Energies are electronic, with no zero-point energy unless they say so. PET-MAD ran with D3 dispersion. The slab is Mo24Si60, with its lowest 48 atoms held, in a cell of 1.24 nm² by 25 Å, with a dipole correction. Its k-mesh is 2×2 shifted for structures and 3×3 for energies, which are extrapolated from a Gaussian smearing of 0.2 eV. Each energy had a search for lower electronic states. rev-vdW-DF2's also tested for a magnet, and the other methods have spin only where it found one. In a bond or a structure the slab's atoms are marked (s) and the layer's (l), and z is from the slab's highest atom under the layer alone. Atoms count as bonded within 1.22 times the sum of their covalent radii plus 0.1 Å, and hollows of different stacking aren't told apart. Wavenumbers are with the slab held still, so by the reduced mass the stretch of a bond to one of its atoms is too low, by up to about half where that atom is much the lighter. The layer is held still too, so the stretch of a heavy atom's bond to one of its light atoms can be several times too low. The layer serves as the surface. Its atoms stay near their places in the lowest arrangement found in which all touch the slab, and none of the slab's moves by over about 1.8 Å. Each energy is taken against that layer alone. Whatever the equation names is added to the whole layer. Whether such a layer would form, or last at a process's temperature, isn't tested here.", "the_layer_alone_in_rev-vdW-DF2": {"copies_by_their_bonds": {"Si to 1 Mo and 3 Si": 4, "Si to 1 Mo and 1 Si": 2, "Si to 1 Mo and 2 Si": 2, "Si to 2 Mo and 5 Si": 1}, "contacts_of_bonding_length_between_copies": {"Si–Si": 6}, "it_rebuilds_the_face": "It moves atoms of the slab by up to about 1.8 Å."}, "known_errors": ["Against 9 binding energies of H, O and small molecules on Ru, Rh and Ir, derived from measurements, the mean absolute error was 0.33 eV (29% of the mean size) in rev-vdW-DF2, 0.49 (43%) in r²SCAN+rVV10, 0.33 (29%) in optB88-vdW and 0.29 (25%) in RPBE. In rev-vdW-DF2, all of them were too strong. RPBE's error is mostly that of NH₃ and two alkanes, which it binds too weakly or not at all. In rev-vdW-DF2, 7 differences between them of over 0.2 eV (0.61 on average) were 25% off, and 100% had the right sign. So rev-vdW-DF2 missed our pass mark (0.2 eV and 25%, with differences under 50% off and 85% right in sign). Trends between faces are barely tested. No measured case had a halogen, a precursor or a large ligand, or was on Mo or a compound.", "That check is of clean faces. Among spectators only two values were checked, water's binding among O on Ru and CO's barrier to burning among O on Rh (with 0.44 of a layer, against the measured 0.5), and the mean absolute error was 0.18 eV (20% of the mean size) in rev-vdW-DF2, 0.33 (37%) in r²SCAN+rVV10, 0.18 (21%) in optB88-vdW and 0.27 (30%) in RPBE. These are too few for a pass.", "A lower arrangement may exist. A fragment that is no step's reactant has seldom had such a start.", "Of 161 random states and tops on covered faces, a search twice as long from another seed found one lower by over 0.1 eV for 29 (18%), by 1.12 eV at most, and only a higher one for 25. It found one for 1 of the 2 that had none.", "In 14 random cases with no spin in the narrower cells, VASP's r²SCAN+rVV10 gave the saddles' heights over their two ends within 0.008 eV of this program's on average (1.0% of their mean size), and 0.04 eV at worst."], "search": "The learned potential PET-MAD relaxed 32 starts. Another learned potential relaxed the lowest again, with more starts. DFT relaxed 3 of the proposed structures.", "reaction": "Cl(g) → Cl*", "its_energy_eV": {"covered": {"rev-vdW-DF2": -3.61, "r²SCAN+rVV10": -3.78, "optB88-vdW": -3.57, "RPBE": -3.21, "range": "0.57 eV, 16% of their mean size (0.21 eV without RPBE)", "signs": "agree"}, "clean": {"rev-vdW-DF2": -3.78, "r²SCAN+rVV10": -3.88, "optB88-vdW": -3.77, "RPBE": -3.45}}, "rise_from_the_clean_face_eV": {"rev-vdW-DF2": 0.17, "r²SCAN+rVV10": 0.09, "optB88-vdW": 0.2, "RPBE": 0.24, "range": "0.15 eV, 86% of their mean size (0.11 eV without RPBE)", "signs": "agree"}, "in_rev-vdW-DF2": {"bonded": "Cl to 1 Si", "bonded_on_the_clean_face": "Cl to 1 Si", "bonds_to_the_slab_Å": {"Cl1–Si(l)": [2.12]}, "bader_charge_e": -0.74, "work_function_eV": {"the_layer_alone": 4.62, "with_it": 4.74}, "structure_Å": "Cl1 0.00 0.00 2.40; Si(l) -0.85 -0.33 0.49"}, "notes_on_the_results": {"doubts": ["Cl* moves an atom of the slab or the layer by 1.0 Å, so it doesn't simply lie on the face as that was cut."]}, "run_times": ["a search for a fragment's layers with the learned potential PET-MAD (113 atoms): 2,237 s on 16 vCPUs (AMD EPYC).", "anneals by molecular dynamics, and relaxations with a learned potential, and not DFT (93 atoms): 83 s on one shared H100.", "relaxations with a learned potential, and not DFT, 2 runs (93 to 94 atoms): 1 to 3 s each on one shared H100.", "rev-vdW-DF2 relaxation of a slab in our DFT code, 8 runs (93 to 94 atoms): 57 to 187 s each on 16 vCPUs (AMD EPYC, Intel Xeon).", "rev-vdW-DF2 single point on a slab in our DFT code, with a search for lower electronic states, 5 runs (93 to 94 atoms): 21 to 348 s each on 16 vCPUs (AMD EPYC, Intel Xeon).", "a search for a fragment's poses with the learned potential PET-MAD (94 atoms): 55 s on 16 vCPUs (AMD EPYC).", "r²SCAN+rVV10 single point on a slab in our DFT code, with a search for lower electronic states, 3 runs (93 to 94 atoms): 89 to 288 s each on 16 vCPUs (AMD EPYC, Intel Xeon).", "optB88-vdW single point on a slab in our DFT code, with a search for lower electronic states, 3 runs (93 to 94 atoms): 32 to 38 s each on 16 vCPUs (AMD EPYC).", "RPBE single point on a slab in our DFT code, with a search for lower electronic states, 3 runs (93 to 94 atoms): 24 to 59 s each on 16 vCPUs (AMD EPYC, Intel Xeon).", "rev-vdW-DF2 force constants of an adsorbate by finite differences in our DFT code (94 atoms): 86 s on 16 vCPUs (AMD EPYC)."]}